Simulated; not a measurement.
{"material": "amorphous In₇₆Zn₂₄ oxide", "family": "amorphous oxide semiconductors", "design": {"base": "In", "second": "Zn", "second_percent": 24, "third": null, "third_percent": 0, "fourth": null, "fourth_percent": 0}, "nominal_atomic_percent": {"In": 31.93, "O": 57.98, "Zn": 10.08}, "method": "One cell of this glass, which learned potentials quenched from the melt and DFT then relaxed. One cell's values scatter about the glass's. Springs kept the hot anions from pairing. So fast a quench leaves more disorder than a real glass has, and the composition may really crystallise or unmix. VASP then calculated the cells in r²SCAN+rVV10 at one k-point, without spin. A cell counts as relaxed if no force is over 0.15 eV/Å. A learned potential proposes how the ions follow a strain or a field, and directions in which it slides are pinned. That can leave one cell's modulus a fifth too high. The moduli are Voigt's averages, an upper bound. Neighbours are counted within 1.32 times the cation's usual distance to its three nearest anions, and their means are over the cations. The mean bond length averages each kind of bond's median. The formation energy is from the elements' crystals and molecules, whose runs had their own cutoff and k-meshes, with no correction. The electrons' responses are plain r²SCAN's. ε∞ is from our DFT code, by perturbation theory on a 3×3×3 mesh, with the cells as VASP had relaxed them. The ions' part of κ is VASP's, with Born charges from a finite field at one k-point. The spectrum is VASP's, of independent electrons on a 3×3×3 mesh, with the empty bands raised by HSE06's shift. Tauc's line is fitted where α is 30,000 to 200,000 per cm, and no gap is given where it ends well below the cells' lowest transitions. The index is at 633 nm, from our DFT code's ε∞, with that spectrum's dispersion.", "check_against_measurements": {"summary": "Against measurements on dense films and bulk glasses of oxides and oxynitrides, this method's mean error, and its root-mean-square error in a change, were: density 1% low and 5% (45 cases); Young's modulus 18% low and 21% (29 cases); index 1% high and 3% (34 cases); dielectric constant κ 3% low and 37% (76 cases); Tauc gap 13% low and 23% (31 cases, and 1 with no value). Over amorphous materials of all sorts, they were 1% high and 2% for 50 bond lengths, and 1% high and 13% for 53 coordination numbers. No formation energy or thermal conductivity was compared. Those cases had ε∞ from VASP's finite field at one k-point, so the index and κ with our DFT code's ε∞ haven't been compared with measurements.", "properties": {"density": {"bar": "met", "least_change_taken_as_resolved": "12%"}, "Young's modulus": {"bar": "missed, with an error in a change of 21% (23% among films), against a bar of 11% and 64% for predicting no change", "least_change_taken_as_resolved": "26%"}, "refractive index": {"bar": "missed, with an error in a change of 4.1% among films, against a bar of 3.5% and 19% for predicting no change", "least_change_taken_as_resolved": "7%"}, "dielectric constant κ": {"bar": "missed, with an error in a change of 37% (45% among films), against a bar of 15% and 90% for predicting no change", "least_change_taken_as_resolved": "57%"}, "mean bond length": {"bar": "missed, with an error in a change of 2.7% among films, against a bar of 2% and 22% for predicting no change", "least_change_taken_as_resolved": "4%"}, "mean coordination number": {"bar": "missed, with an error in a change of 13% (15% among films), against a bar of 10% and 69% for predicting no change", "least_change_taken_as_resolved": "17%"}}}, "atoms_in_the_cell": {"In": 32, "O": 58, "Zn": 10}, "density_g_per_cm3": 6.554, "youngs_modulus_gpa": 92.005, "mean_coordination": 5.095, "mean_bond_length_angstrom": 2.114, "formation_energy_ev_per_atom": -1.715, "static_dielectric_constant": 14.75, "refractive_index": 2.21, "bulk_modulus_gpa": 107.426, "shear_modulus_gpa": 33.894, "electronic_dielectric_constant": 4.528, "hse06_gap_between_levels_at_gamma_ev": 1.845, "failures": [], "structure_from_the_learned_potential": {"cubic_cell_side_angstrom": 11.024, "positions_angstrom": {"In": [[10.22, 6.452, 1.008], [3.216, 10.019, 8.755], [9.568, 1.696, 7.502], [10.05, 8.566, 3.431], [2.637, 7.197, 10.141], [10.663, 7.072, 8.956], [1.324, 1.362, 6.553], [4.022, 2.005, 0.555], [8.52, 7.318, 6.483], [4.04, 9.877, 1.546], [2.303, 7.419, 2.841], [4.817, 6.021, 1.303], [5.575, 8.275, 4.156], [7.893, 5.811, 3.335], [7.759, 9.19, 1.254], [9.566, 0.566, 4.122], [1.726, 1.18, 2.882], [6.304, 0.653, 3.216], [7.531, 6.8, 10.105], [0.493, 9.698, 0.487], [7.018, 3.491, 0.878], [9.414, 10.162, 9.201], [5.373, 4.972, 5.963], [0.682, 4.536, 7.359], [5.549, 7.988, 7.466], [1.771, 4.466, 0.748], [8.942, 4.318, 5.909], [2.551, 7.353, 6.552], [6.83, 2.181, 8.678], [3.655, 2.62, 8.363], [10.013, 3.514, 2.431], [6.53, 10.921, 6.472]], "O": [[2.231, 3.224, 6.951], [2.782, 0.776, 7.911], [10.519, 0.426, 10.716], [8.672, 7.457, 2.045], [4.545, 6.998, 5.825], [3.504, 5.369, 10.681], [9.828, 8.599, 7.651], [8.16, 2.636, 10.305], [10.738, 1.621, 2.778], [7.982, 0.378, 8.025], [2.469, 2.635, 10.257], [2.475, 0.983, 4.814], [3.034, 5.518, 2.406], [6.13, 9.628, 2.54], [5.098, 3.708, 1.608], [2.197, 9.421, 6.597], [11.002, 4.273, 5.441], [7.168, 6.978, 8.109], [8.105, 3.168, 7.37], [0.484, 8.097, 1.971], [3.562, 7.86, 1.027], [10.806, 3.042, 8.641], [8.542, 4.792, 1.505], [3.724, 7.874, 8.453], [0.866, 6.208, 10.752], [9.913, 8.514, 10.499], [10.924, 0.109, 7.922], [4.67, 4.527, 7.816], [7.637, 0.676, 4.823], [3.615, 8.915, 3.609], [7.816, 10.598, 10.651], [1.984, 10.603, 1.635], [1.656, 9.056, 9.858], [10.485, 1.679, 5.68], [5.448, 9.967, 8.107], [4.308, 10.756, 10.609], [9.334, 5.848, 10.139], [9.441, 6.914, 4.576], [4.455, 0.853, 2.242], [9.799, 5.778, 7.374], [6.301, 5.355, 10.881], [7.268, 5.684, 5.545], [9.236, 10.221, 2.368], [10.671, 9.926, 4.826], [4.65, 3.498, 4.748], [2.502, 2.87, 2.013], [6.409, 8.3, 10.893], [0.192, 5.27, 2.471], [5.944, 6.545, 3.027], [8.58, 3.888, 3.936], [6.853, 8.737, 5.815], [1.461, 6.37, 8.045], [5.408, 1.73, 7.177], [5.006, 10.975, 4.992], [1.518, 7.091, 4.759], [7.632, 1.716, 1.916], [5.237, 2.696, 9.934], [10.93, 3.407, 0.42]], "Zn": [[3.798, 3.852, 3.127], [3.167, 10.163, 5.054], [0.182, 5.789, 4.375], [5.006, 4.769, 9.616], [0.644, 1.953, 10.207], [0.186, 9.638, 6.638], [8.846, 1.012, 0.581], [9.625, 3.919, 10.006], [4.337, 1.77, 5.473], [6.051, 10.085, 9.986]]}}, "structure_relaxed_by_dft": {"cubic_cell_side_angstrom": 11.002, "positions_angstrom": {"In": [[10.191, 6.44, 1.006], [3.202, 10.005, 8.719], [9.545, 1.694, 7.502], [10.034, 8.557, 3.429], [2.634, 7.171, 10.105], [10.645, 7.063, 8.94], [1.307, 1.378, 6.526], [4.014, 1.997, 0.543], [8.511, 7.312, 6.47], [4.03, 9.848, 1.534], [2.296, 7.396, 2.829], [4.806, 6.005, 1.298], [5.556, 8.274, 4.149], [7.869, 5.804, 3.336], [7.737, 9.176, 1.254], [9.528, 0.582, 4.106], [1.721, 1.175, 2.862], [6.269, 0.667, 3.218], [7.523, 6.797, 10.109], [0.492, 9.668, 0.481], [7.005, 3.479, 0.878], [9.391, 10.146, 9.181], [5.365, 4.949, 5.935], [0.685, 4.527, 7.347], [5.547, 7.963, 7.448], [1.765, 4.458, 0.756], [8.933, 4.3, 5.9], [2.552, 7.326, 6.543], [6.821, 2.174, 8.672], [3.652, 2.616, 8.34], [9.99, 3.509, 2.424], [6.509, 10.899, 6.463]], "O": [[2.236, 3.228, 6.917], [2.819, 0.773, 7.824], [10.498, 0.41, 10.693], [8.644, 7.451, 2.049], [4.542, 6.98, 5.801], [3.494, 5.339, 10.658], [9.814, 8.595, 7.644], [8.15, 2.616, 10.295], [10.714, 1.619, 2.767], [7.965, 0.374, 8.008], [2.466, 2.601, 10.21], [2.45, 0.975, 4.794], [3.032, 5.5, 2.411], [6.114, 9.619, 2.535], [5.09, 3.696, 1.606], [2.19, 9.39, 6.595], [10.992, 4.257, 5.427], [7.19, 7.014, 8.116], [8.097, 3.191, 7.393], [0.479, 8.081, 1.971], [3.543, 7.837, 1.009], [10.793, 3.039, 8.626], [8.524, 4.794, 1.5], [3.726, 7.852, 8.435], [0.867, 6.197, 10.736], [9.872, 8.489, 10.492], [10.922, 0.126, 7.909], [4.654, 4.527, 7.791], [7.607, 0.672, 4.815], [3.597, 8.897, 3.585], [7.795, 10.573, 10.627], [1.978, 10.573, 1.619], [1.638, 9.033, 9.816], [10.431, 1.692, 5.666], [5.43, 9.946, 8.087], [4.281, 10.742, 10.577], [9.318, 5.835, 10.112], [9.427, 6.909, 4.571], [4.435, 0.846, 2.232], [9.794, 5.776, 7.356], [6.297, 5.344, 10.863], [7.258, 5.677, 5.541], [9.222, 10.214, 2.353], [10.639, 9.924, 4.82], [4.661, 3.459, 4.734], [2.498, 2.859, 1.993], [6.368, 8.278, 10.893], [0.197, 5.261, 2.466], [5.926, 6.539, 3.019], [8.559, 3.873, 3.929], [6.855, 8.72, 5.799], [1.468, 6.356, 8.043], [5.417, 1.744, 7.158], [4.987, 10.923, 4.985], [1.52, 7.085, 4.754], [7.619, 1.718, 1.934], [5.235, 2.695, 9.92], [10.911, 3.397, 0.422]], "Zn": [[3.794, 3.83, 3.126], [3.142, 10.13, 5.043], [0.189, 5.778, 4.368], [5.011, 4.767, 9.587], [0.636, 1.942, 10.186], [0.193, 9.623, 6.626], [8.841, 0.99, 0.617], [9.599, 3.912, 9.985], [4.29, 1.743, 5.488], [6.028, 10.055, 9.964]]}}, "run_times": ["melt and quench on the learned potential PET-MAD-S 1.6, 2 runs (100 atoms): 2,387 to 3,809 s each on 16 vCPUs (Intel Xeon).", "r²SCAN response to a field in our DFT code, 4 runs (100 atoms): 30 to 35 s each on one H100."]}